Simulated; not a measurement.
{"formula": "CsK2AlF6", "space_group": "P2_1/c", "property": "electric field gradients and quadrupole couplings", "method": {"name": "r²SCAN", "program": "dft", "known_error": "In our tests on 74 crystals, 83 quadrupole couplings of various elements lay typically 10% from the measured ones, and within 25% four times in five, though small ones can be far off."}, "notes": ["The gradients are for atoms at rest. Vzz is the tensor's principal value of largest size. A coupling is the size of eQVzz/h, for the isotope's tabulated quadrupole moment Q (Stone, IAEA, INDC(NDS)-0833, 2021). A site's number counts its element's sites in the structure's order.", "The remaining notes are on the crystal's structure and ground state.", "The gap of a halide in r²SCAN is typically 25 to 35% too narrow, by our tests."], "caution": "Some of these results are doubtful; see the notes after them.", "values": {"sites": {"Cs": {"Vzz_1e21_V_per_m2": -12.6, "asymmetry": 0.94, "isotope": "133Cs", "quadrupole_coupling_size_MHz": 1.04, "highest_NQR_line_MHz": 0.202}, "K": {"Vzz_1e21_V_per_m2": 2.17, "asymmetry": 0.68, "isotope": "39K", "quadrupole_coupling_size_MHz": 3.17, "highest_NQR_line_MHz": 1.7}, "Al": {"Vzz_1e21_V_per_m2": -0.24, "asymmetry": 0.93, "Vzz_axis": "at 22° to its shortest bond (to F)", "isotope": "27Al", "quadrupole_coupling_size_MHz": 0.849, "highest_NQR_line_MHz": 0.227}, "F1": {"Vzz_1e21_V_per_m2": 5.65, "asymmetry": 0.12}, "F2": {"Vzz_1e21_V_per_m2": 5.81, "asymmetry": 0.08}, "F3": {"Vzz_1e21_V_per_m2": 5.78, "asymmetry": 0.04}}}, "structure": {"cell": {"a": 6.111, "b": 6.649, "c": 10.4, "beta": 125}, "sites": [["Cs", "2a", 0, 0, 0], ["K", "4e", 0.2227, 0.0187, 0.729], ["Al", "2d", 0.5, 0, 0.5], ["F", "4e", 0.2398, 0.1478, 0.488], ["F", "4e", 0.2479, 0.6886, 0.8721], ["F", "4e", 0.4449, 0.1305, 0.3295]], "relaxed_in": "r²SCAN", "starting_structure": "a calculated one from the Alexandria database"}, "ground_state": {"method": "r²SCAN", "program": "dft", "energy_above_hull_meV_per_atom": 50, "magnetic_order": "none"}, "notes_on_the_results": {"notes": ["By Löwdin's projections, Al's p orbital along the axis of Vzz holds 0.39 electrons, and the two across it 0.38 each on average. These counts move charge from anions to cations, so they compare only between sites with like neighbours, and to about 0.03 electron. In our tests an imbalance of under 0.2 electron followed the gradient poorly.", "Where the asymmetry is near 1, Vzz's sign and axis say little."]}, "run_times": {"this_property": ["r²SCAN single point with electric field gradients (20 atoms, 120 k-points): 10 s on 16 vCPUs (Intel Xeon).", "r²SCAN single point (20 atoms, 120 k-points): 10 s on 16 vCPUs (Intel Xeon).", "Together these used 5.3 vCPU-minutes."]}}